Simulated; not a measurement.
{"step": "H2O2* → OOH* + H*", "covered_by": "PF3*, 4 in the cell, or 3.6 a nm²", "face": "Mo(110)", "about": "Part of a network of reactions for the thermal atomic layer deposition of Mo on itself. The slab was cut from the crystal at rev-vdW-DF2's lattice (a = 3.149 Å), and is 6.7 Å thick, with its lowest 50% of atoms held. In rev-vdW-DF2's tests of this slab with Cl, CO and an adatom, a finer k-mesh than the energies' moved an energy of adsorption by up to 0.03 eV (1.5%), a wider cell (where the site was the same) by 0.02 eV (0.8%), and more held layers by 0.02 eV (0.9%), where the percentages are of those energies' mean size. ", "method": "Plane-wave PAW DFT in our DFT code. rev-vdW-DF2 made the structures and vibrations, from starts that learned potentials proposed, and r²SCAN+rVV10, optB88-vdW and RPBE are single points on those structures. optB88-vdW is close kin to rev-vdW-DF2, so their agreement shows little. RPBE has no dispersion, so it binds large fragments too weakly, to the slab and to each other. A star marks what is adsorbed. Energies are electronic, with no zero-point energy unless they say so. PET-MAD ran with D3 dispersion. The slab is Mo64, with its lowest 32 atoms held, in a cell of 1.12 nm² by 22.5 Å, with a dipole correction. Its k-mesh is 2×2 shifted for structures and 3×3 for energies, which are extrapolated from a Gaussian smearing of 0.2 eV. Each energy had a search for lower electronic states. rev-vdW-DF2's also tested for a magnet, and the other methods have spin only where it found one. In a bond or a structure the slab's atoms are marked (s) and the layer's (l), and z is from the slab's highest atom under the layer alone. Atoms count as bonded within 1.22 times the sum of their covalent radii plus 0.1 Å, and hollows of different stacking aren't told apart. Wavenumbers are with the slab held still, so by the reduced mass the stretch of a bond to one of its atoms is too low, by up to about half where that atom is much the lighter. The layer is held still too, so the stretch of a heavy atom's bond to one of its light atoms can be several times too low. The layer's copies are spectators, and whatever the equation names is added to them. Every structure has that same count, which stay whole on the slab but are arranged anew, and its energy is taken against the layer alone, as its own search arranged it, which needn't be the lowest way. What is added can squeeze the spectators into the rest of a small cell, which can cost more than on a wide face at this coverage. Only a metal atom that is added, bare or in a complex, may bond to spectators, and not if one of its ligands is their like. Any other bond to one counts as another species, and so as another step. Whether such a layer would form, or last at a process's temperature, isn't tested here. Each reactant and product is at its lowest found, in a cell of its own with the whole layer.", "the_layer_alone_in_rev-vdW-DF2": {"copies_by_their_bonds": {"P to 2 Mo": 4}}, "search": "The learned potential PET-MAD began 36 scans and 80 guesses with the bonds half made, tried tops in 112 further arrangements of the spectators, and refined the lowest. DFT tried 4 of its lowest paths, and a lower one may exist. Moves between sites, of the spectators too, are taken to be faster than the step.", "known_errors": ["Against 15 barriers of small molecules on Ru, Rh, Ir and NiAl, derived from measurements (three are those of functionals that match molecular beams, one of them RPBE), the mean absolute error was 0.41 eV (46% of the mean size) in rev-vdW-DF2, 0.50 (55%) in r²SCAN+rVV10, 0.35 (39%) in optB88-vdW and 0.16 (18%) in RPBE. On average rev-vdW-DF2 put the 7 from the gas 0.56 eV (77%) too low, the 5 splittings on the surface 0.29 eV (31%) too low and the 3 recombinations 0.28 eV (22%) too high. In rev-vdW-DF2, 29 differences between them of over 0.2 eV (0.87 on average) were 58% off, and 86% had the right sign. So rev-vdW-DF2 missed our pass mark (0.2 eV and 25%, with differences under 50% off and 85% right in sign). RPBE met it. Trends between faces are barely tested. No measured case had a halogen, a precursor or a large ligand, or was on Mo or a silicide.", "That check is of clean faces. Among spectators only two values were checked, water's binding among O on Ru and CO's barrier to burning among O on Rh (with 0.44 of a layer, against the measured 0.5), and the mean absolute error was 0.18 eV (20% of the mean size) in rev-vdW-DF2, 0.33 (37%) in r²SCAN+rVV10, 0.18 (21%) in optB88-vdW and 0.27 (30%) in RPBE. These are too few for a pass.", "A lower arrangement may exist. A fragment that is no step's reactant has seldom had such a start.", "Of 161 random states and tops on covered faces, a search twice as long from another seed found one lower by over 0.1 eV for 29 (18%), by 1.12 eV at most, and only a higher one for 25. It found one for 1 of the 2 that had none.", "In 14 random cases with no spin in the narrower cells, VASP's r²SCAN+rVV10 gave the saddles' heights over their two ends within 0.008 eV of this program's on average (1.0% of their mean size), and 0.04 eV at worst."], "outcome": "On the lowest proposed path DFT couldn't converge this step's saddle, so the barrier is only an estimate, which may be too high or too low. The top is no stationary point: DFT relaxed it with its reacting coordinates held where PET-MAD's path was highest, and with springs on any other bond within the adsorbate that was about to part. ", "in_rev-vdW-DF2": {"apart": {"H*": "H to 3 Mo"}, "at_the_top": {"bonds_to_the_slab_Å": {"O1–Mo(s)": [2.16]}, "own_bonds_Å": {"O1–H2": 0.98, "O1–O3": 1.51, "O3–H4": 0.99}, "bader_charge_e": -0.06, "bader_charges_e": {"O1": -0.68, "H2": 0.61, "O3": -0.56, "H4": 0.57}, "work_function_eV": {"the_layer_alone": 5.43, "with_it": 5.38}, "wavenumbers_cm-1": "188i 34 97 115 190 290 405 538 1166 1286 3382 3541", "to_the_nearest_spectators_Å": ["H4–F(l) 2.16", "H4–F(l) 2.25", "H2–F(l) 2.61"], "structure_Å": "O1 0.00 0.00 2.17; H2 0.33 0.71 2.76; O3 0.44 -1.28 2.83; H4 1.43 -1.20 2.81; Mo(s) -0.09 0.06 0.01; F(l) 2.90 -2.67 3.42; F(l) 3.00 0.36 2.38; F(l) -1.47 2.60 2.62"}}, "notes": ["H2O2* has no energy on this layer, as no state was found in which both stay whole, with no bond between them that would count as another species.", "OOH* stayed whole only on top of the layer, so no energy or rate is taken from the products.", "The clean face's top is no saddle."], "run_times": ["a search for a fragment's layers with the learned potential PET-MAD (100 atoms): 1,724 s on 16 vCPUs (AMD EPYC).", "anneals by molecular dynamics, and relaxations with a learned potential, and not DFT (80 atoms): 136 s on one shared H100.", "relaxations with a learned potential, and not DFT (80 atoms): 2 s on one shared H100.", "rev-vdW-DF2 relaxation of a slab in our DFT code, 4 runs (80 atoms): 126 to 213 s each on 16 vCPUs (AMD EPYC).", "rev-vdW-DF2 single point on a slab in our DFT code, with a search for lower electronic states, 3 runs (80 to 84 atoms): 33 to 292 s each on 16 vCPUs (AMD EPYC).", "a search for a fragment's poses with the learned potential PET-MAD (68 atoms): 184 s on 16 vCPUs (AMD EPYC).", "a search for a step's saddles with the learned potential PET-MAD, 2 runs (68 to 84 atoms): 1,837 to 3,734 s each on 16 vCPUs (AMD EPYC).", "a search for a fragment's poses among spectators with the learned potential PET-MAD (84 atoms): 701 s on 16 vCPUs (Intel Xeon).", "rev-vdW-DF2 search for a saddle and its ends in our DFT code, with the learned potential PET-MAD choosing the steps (84 atoms): 2,422 s on 16 vCPUs (Intel Xeon).", "r²SCAN+rVV10 single point on a slab in our DFT code, with a search for lower electronic states, 2 runs (80 to 84 atoms): 118 to 152 s each on 16 vCPUs (AMD EPYC).", "optB88-vdW single point on a slab in our DFT code, with a search for lower electronic states, 2 runs (80 to 84 atoms): 39 to 48 s each on 16 vCPUs (AMD EPYC).", "RPBE single point on a slab in our DFT code, with a search for lower electronic states, 2 runs (80 to 84 atoms): 34 to 38 s each on 16 vCPUs (AMD EPYC).", "rev-vdW-DF2 force constants of an adsorbate by finite differences in our DFT code (84 atoms): 399 s on 16 vCPUs (AMD EPYC)."]}